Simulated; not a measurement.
{"step": "Ta(N(CH3)2)(NH2)* → Ta(NH2)* + N(CH3)2*", "face": "ε-TaN(10-11)", "about": "Part of a network of reactions for the thermal atomic layer deposition of TaN on itself. The slab was cut from the crystal at rev-vdW-DF2's lattice (a = 5.210, c = 2.913 Å), and is 9.2 Å thick, with its lowest 58% of atoms held and N outermost. In rev-vdW-DF2 it had the lowest surface energy of 12 endings with the film's own formula, of 4 low-index faces that aren't polar, each in its smallest cell. In rev-vdW-DF2's tests of this slab with Cl, CO and an adatom, a finer k-mesh than the energies' moved an energy of adsorption by up to 0.02 eV (0.7%), a wider cell (where the site was the same) by 0.006 eV (0.3%), and more held layers by 0.03 eV (1.1%), where the percentages are of those energies' mean size. Vibrations are taken on a rigid slab, so by the reduced mass the stretch of a bond to one of its N, other than H's, can be a quarter or more too low. The film is taken to be this form of the crystal, though it may grow in another, or be amorphous.", "method": "Plane-wave PAW DFT in our DFT code. rev-vdW-DF2 made the structures and vibrations, from starts that learned potentials proposed, and r²SCAN+rVV10, optB88-vdW and RPBE are single points on those structures. optB88-vdW is close kin to rev-vdW-DF2, so their agreement shows little, and RPBE has no dispersion, so it binds large fragments too weakly. A star marks what is adsorbed. Each fragment is alone in its cell on a clean face, where a film that grows is crowded and rough. Energies are electronic, with no zero-point energy unless they say so. The slab is Ta48N48, with its lowest 56 atoms held, in a cell of 1.12 nm² by 25 Å, with a dipole correction. Its k-mesh is 2×2 shifted for structures and 3×3 shifted for energies, which are extrapolated from a Gaussian smearing of 0.2 eV. Each energy had a search for lower electronic states. rev-vdW-DF2's also tested for a magnet, and the other methods have spin only where it found one. Wavenumbers are with the slab held still, so by the reduced mass the stretch of a bond to one of its atoms is too low, by up to about half where that atom is much the lighter. Reactants and products are each at their lowest found, and apart, from runs that aren't among those timed here. Atoms count as bonded within 1.22 times the sum of their covalent radii plus 0.1 Å, and hollows of different stacking aren't told apart.", "search": "The learned potential PET-MAD began 18 scans and 40 guesses with the bonds half made, and refined the lowest, which it also tried at 24 other places. Another learned potential climbed from 32 copies of the lowest tops. DFT tried 1 of the lowest paths, and a lower one may exist. Moves between sites and conformers are taken to be faster than the step. One calculator jumped between all these structures, which is the likely cause of any warning on its trajectory's energy.", "known_errors": ["Against 15 barriers of small molecules on Ru, Rh, Ir and NiAl, derived from measurements (three are those of functionals that match molecular beams, one of them RPBE), the mean absolute error was 0.41 eV (46% of the mean size) in rev-vdW-DF2, 0.50 (55%) in r²SCAN+rVV10, 0.35 (39%) in optB88-vdW and 0.16 (18%) in RPBE. On average rev-vdW-DF2 put the 7 from the gas 0.56 eV (77%) too low, the 5 splittings on the surface 0.29 eV (31%) too low and the 3 recombinations 0.28 eV (22%) too high. In rev-vdW-DF2, 29 differences between them of over 0.2 eV (0.87 on average) were 58% off, and 86% had the right sign. So rev-vdW-DF2 missed our pass mark (0.2 eV and 25%, with differences under 50% off and 85% right in sign). RPBE met it. Trends between faces are barely tested. No measured case had a halogen, a precursor or a large ligand, or was on Mo or a silicide.", "In all 26 whole reactions that were checked against tabulated enthalpies (of metal halides, carbonyls and RuO₄), all four methods put the way from the gaseous precursor to the film too far uphill, by a mean 1.6 to 1.9 eV a molecule (47% to 57% of the mean size). Their spread doesn't show this error, and how it's shared among the steps is unknown.", "A random 162 steps were searched again on PET-MAD alone, about three times as hard and from another seed. In rev-vdW-DF2 its top was over 0.1 eV lower (about 14% of a typical barrier) in 24, and that much higher in 11. Only 10 of the lower ones were converged saddles that lead to the products, and those were at most 0.5 eV lower.", "As a test of the program alone, VASP made r²SCAN+rVV10 single points on the same structures for 1099 steps of smaller fragments without spin. Its barriers differed from our DFT code's by a mean 0.004 eV (0.6% of their mean size), and by at most 0.03."], "outcome": "The top is a saddle that was converged on DFT's forces, with a negative curvature along its mode. DFT relaxations from its two sides gave the structures before and after it. Those could stop at 0.05 eV/Å, so either may be a shelf and no true minimum.", "top_above_the_reactants_eV": {"rev-vdW-DF2": 1.07, "r²SCAN+rVV10": 1.12, "optB88-vdW": 1.13, "RPBE": 1.11, "range": "0.06 eV, 5% of their mean size (0.06 eV without RPBE)"}, "reaction_energy_eV": {"rev-vdW-DF2": 0.17, "r²SCAN+rVV10": 0.15, "optB88-vdW": 0.18, "RPBE": 0.12, "range": "0.06 eV, 39% of their mean size (0.03 eV without RPBE)", "signs": "agree"}, "rates": {"about": "By transition-state theory, at kT/h over the highest in free energy of the top and the two sides, with no tunnelling, diffusion or count of equivalent paths. Where two fragments meet, a constant is per site, and is to be multiplied by both coverages. The adsorbate's atoms vibrate harmonically on a rigid slab, with imaginary modes and those under 50 cm⁻¹ raised to that, which understates the entropy of what is loosely bound.", "°C": [200, 300, 400], "forward": {"rev-vdW-DF2_zero_point_change_to_the_top_eV": -0.06, "rev-vdW-DF2_prefactor_over_the_top_at_300_°C_per_s": "6.1e+12", "log10_rate_constant_per_s": {"rev-vdW-DF2": [2.0, 3.9, 5.2], "r²SCAN+rVV10": [1.5, 3.5, 4.9], "optB88-vdW": [1.3, 3.4, 4.8], "RPBE": [1.6, 3.6, 5.0], "range": [0.7, 0.5, 0.4], "range_without_RPBE": [0.7, 0.5, 0.4]}}, "backward": {"rev-vdW-DF2_zero_point_change_to_the_top_eV": -0.06, "rev-vdW-DF2_prefactor_over_the_top_at_300_°C_per_s": "2.6e+12", "log10_rate_constant_per_s": {"rev-vdW-DF2": [3.5, 5.0, 6.1], "r²SCAN+rVV10": [2.8, 4.5, 5.6], "optB88-vdW": [2.9, 4.6, 5.8], "RPBE": [2.6, 4.3, 5.5], "range": [0.9, 0.7, 0.6], "range_without_RPBE": [0.7, 0.5, 0.5]}}}, "in_rev-vdW-DF2": {"apart": {"Ta(N(CH3)2)(NH2)*": "Ta to 1 N and 4 Ta; N to 1 Ta (×2)", "Ta(NH2)*": "Ta to 2 N and 4 Ta; N to 1 Ta", "N(CH3)2*": "N to 1 Ta"}, "along_the_path": {"before": {"eV_against_the_top_on_the_structures_mesh": -0.38, "parting_Ta1–N6_Å": 2.21, "bonded": "Ta to 2 N and 5 Ta; N to 1 Ta (×2)"}, "top": {"eV_against_the_top_on_the_structures_mesh": 0.0, "parting_Ta1–N6_Å": 2.79, "bonded": "Ta to 2 N and 5 Ta; N to 1 Ta (×2)"}, "after": {"eV_against_the_top_on_the_structures_mesh": -0.78, "parting_Ta1–N6_Å": 4.54, "bonded": "Ta to 2 N and 4 Ta; N to 1 Ta (×2)"}}, "at_the_top": {"bonds_to_the_slab_Å": {"Ta1–N(s)": [2.03, 2.06], "Ta1–Ta(s)": [2.69, 3.06, 3.16, 3.38, 3.6], "N6–Ta(s)": [2.17], "N11–Ta(s)": [2.21]}, "own_bonds_Å": {"Ta1–C2": 2.48, "Ta1–H4": 2.15, "C2–H4": 1.15, "C2–N6": 1.44, "N6–C7": 1.46, "Ta1–N11": 2.19}, "bader_charge_e": 0.29, "bader_charges_e": {"Ta1": 1.5, "C2": 0.22, "N6": -1.15, "C7": 0.31, "N11": -1.3}, "work_function_eV": {"clean": 4.28, "with_it": 3.15}, "d_band_centre_of_the_bonded_atoms_when_clean_eV": 0.92, "largest_move_of_a_slab_atom_Å": 0.32, "wavenumbers_cm-1": "139i 64 85 127 135 148 182 190 208 240 272 370 393 465 469 605 708 777 910 1024 1045 1090 1131 1189 1291 1397 1413 1427 1443 1480 1504 2452 2610 2853 2856 2892 2977 3314 3400", "structure_Å": "Ta1 0.00 0.00 0.95; C2 -1.14 1.61 2.46; H3 -0.94 0.70 3.10; H4 -0.24 1.94 1.84; H5 -1.21 2.44 3.20; N6 -2.29 1.47 1.60; C7 -3.45 1.00 2.36; H8 -3.28 -0.02 2.78; H9 -4.34 0.96 1.72; H10 -3.67 1.68 3.21; N11 2.09 0.14 1.61; H12 2.39 -0.59 2.25; H13 2.48 1.03 1.93; Ta(s) -1.28 -0.24 -1.39; Ta(s) 0.66 2.35 -0.90; Ta(s) 0.63 -2.81 -0.83; N(s) 0.75 0.30 -0.94; Ta(s) 2.82 -0.28 -0.44; Ta(s) -2.40 2.31 -0.40; N(s) -0.92 -1.66 0.23"}}, "run_times": ["a search for a fragment's poses with the learned potential PET-MAD (109 atoms): 895 s on 16 vCPUs (AMD EPYC).", "a search for a step's saddles with the learned potential PET-MAD (109 atoms): 1,627 s on 16 vCPUs (AMD EPYC).", "rev-vdW-DF2 search for a saddle and its ends in our DFT code, with the learned potential PET-MAD choosing the steps (109 atoms): 3,206 s on 16 vCPUs (Intel Xeon).", "rev-vdW-DF2 relaxation of a slab in our DFT code (96 atoms): 72 s on 16 vCPUs (AMD EPYC).", "rev-vdW-DF2 single point on a slab in our DFT code, with a search for lower electronic states, 3 runs (96 to 109 atoms): 51 to 1,028 s each on 16 vCPUs (AMD EPYC, Intel Xeon).", "r²SCAN+rVV10 single point on a slab in our DFT code, with a search for lower electronic states, 2 runs (96 to 109 atoms): 514 to 913 s each on 16 vCPUs (Intel Xeon).", "optB88-vdW single point on a slab in our DFT code, with a search for lower electronic states, 2 runs (96 to 109 atoms): 78 to 109 s each on 16 vCPUs (AMD EPYC).", "RPBE single point on a slab in our DFT code, with a search for lower electronic states, 2 runs (96 to 109 atoms): 153 to 265 s each on 16 vCPUs (Intel Xeon).", "searches for saddles and their ends with a learned potential, and not DFT (109 atoms): 31 s on one shared H100.", "rev-vdW-DF2 force constants of an adsorbate by finite differences in our DFT code, 3 runs (109 atoms): 745 to 1,158 s each on 16 vCPUs (AMD EPYC, Intel Xeon)."]}